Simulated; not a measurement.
{"formula": "YWO4Br", "space_group": "P-1", "property": "Bader charges", "method": {"name": "r²SCAN, with Bader's analysis of the density", "program": "our DFT code", "known_error": "In our tests on over 100 crystals, our DFT code's and VASP's mean charges of an element differed by 0.01 e in the median, and by about 0.3 e at most, in perchlorates, where our DFT code's match a calculation with all the electrons."}, "notes": ["Sites are numbered by element in the order of the structure's list, and are given only where an element's atoms differ by 0.05 e or more.", "A Bader charge is not an oxidation state: in a salt it's usually smaller, and in an alloy it also counts how the atoms share the space.", "Our own script averages the atoms' charges, and gives any maximum of the density on a bond between two like atoms of a non-metal or metalloid to those atoms.", "The values leave out spin–orbit coupling.", "The remaining notes are on the crystal's structure and ground state.", "The gap in r²SCAN is typically 20 to 30% too narrow, by our tests."], "structure": {"cell": {"a": 6.967, "b": 7.25, "c": 10.884, "alpha": 102.76, "beta": 108.29, "gamma": 94.81}, "sites": [["Y", "2i", 0.1239, 0.337, 0.2342], ["Y", "2i", 0.1676, 0.1025, 0.7313], ["W", "2i", 0.224, 0.8166, 0.1329], ["W", "2i", 0.2675, 0.5847, 0.6252], ["O", "2i", 0.092, 0.0092, 0.1839], ["O", "2i", 0.1468, 0.6303, 0.1976], ["O", "2i", 0.1579, 0.7791, 0.7025], ["O", "2i", 0.1526, 0.7371, 0.9573], ["O", "2i", 0.1608, 0.5024, 0.4474], ["O", "2i", 0.2284, 0.3946, 0.6966], ["O", "2i", 0.4669, 0.349, 0.3337], ["O", "2i", 0.4919, 0.8885, 0.2038], ["Br", "2i", 0.2364, 0.9894, 0.478], ["Br", "2i", 0.3142, 0.2786, 0.0177]], "relaxed_in": "r²SCAN", "starting_structure": "a calculated one from the Materials Project"}, "values": {"mean_charges_e": {"Y": 2.3, "W": 3.01, "O": -1.15, "Br": -0.72}, "charges_of_unlike_sites_e": {"Y1": 2.34, "Y2": 2.26, "O1": -1.23, "O2": -1.14, "O3": -1.22, "O4": -1.1, "O5": -1.15, "O6": -1.12, "O7": -1.1, "O8": -1.11}, "mean_basin_volumes_Å3": {"Y": 13.0, "W": 11.1, "O": 16.2, "Br": 36.0}}, "ground_state": {"method": "r²SCAN", "program": "our DFT code", "energy_above_hull_meV_per_atom": 0, "magnetic_order": "none"}, "run_times": {"this_property": ["Our DFT code, r²SCAN single point with Bader charges (28 atoms, 84 k-points): 26 s on 16 vCPUs (AMD EPYC)."]}}